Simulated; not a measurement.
{"formula": "Sc8ZnC4", "space_group": "C2/m", "property": "orbital make-up of the electronic states", "method": {"name": "r²SCAN, with Löwdin's projections of the states", "program": "our DFT code", "known_error": "In our tests on 61 crystals, our DFT code and VASP agreed within 0.05 eV on a centre and 1 point on a share nine times in ten, but another choice of orbitals often changes a share by 10 to 60% of itself, and typically moves a centre by 0.1 eV, or by 0.3 for an early metal's d and 0.7 for a metal's p."}, "notes": ["Our DFT code projects the states on free atoms' orbitals, made orthogonal by Löwdin's method, and our own script averages over energy, so counts and shares are approximate.", "A shell's centre is the mean energy of the middle 80% of its filled states, over all its element's atoms, and its marks are the means around their 10% and 90% points. Its count includes its share of the bonds, so a formally empty shell has one too.", "In our tests against measurement (in arXiv:1505.05245 and arXiv:2007.11150), r²SCAN put the d states of Zn and Cd 1.6 to 3.2 eV too high.", "Energies are from the Fermi level, and states are counted down to −17 eV. A shell may have gaps between its marks, so its centre is a mean and needn't be a level. Weight in a distant band can pull a mark far out, and the centre too.", "Densities of states are of both spins, and are converged to about 5%, except beside narrow peaks and in dips. Those at the Fermi level are averaged over about 0.1 eV, so beside a steep edge they take in its tail.", "The rest of the states lies in shells that aren't named, such as most elements' outer s, or in no orbital, as between the atoms. Most metals' empty p shells aren't projected on, so their neighbours' counts and shares take in part of that weight.", "The d shell of Sc is wide enough to take in part of the neighbours' states, so its weight in the filled states and at the Fermi level can be too high."], "caution": "The crystal's structure or ground state is in some doubt; see the notes after the results.", "values": {"filled_shells": {"Sc 3d": {"electrons_per_atom": 1.8, "centre_eV": -1.95, "lower_mark_eV": null, "upper_mark_eV": -0.3}, "Zn 3d": {"electrons_per_atom": 10.0, "centre_eV": -6.73, "lower_mark_eV": -6.8, "upper_mark_eV": -6.7}, "C 2p": {"electrons_per_atom": 3.5, "centre_eV": -2.47, "lower_mark_eV": -3.7, "upper_mark_eV": -1.5}}, "states_at_the_fermi_level_per_eV_per_atom": 0.49, "mean_states_per_eV_per_atom_in_ranges_from_the_fermi_level": {"−1.5 to 0 eV": 0.44, "−0.3 to 0 eV": 0.54, "0 to 0.3 eV": 0.68, "0 to 1.5 eV": 0.66}, "shares_at_the_fermi_level_percent": {"Sc 3d": 83, "C 2p": 3, "the rest": 14}, "states_at_the_fermi_level_per_eV_per_atom_of_its_element": {"Sc 3d": 0.66, "Zn 3d": 0.005, "C 2p": 0.049}}, "structure": {"cell": {"a": 16.116, "b": 3.356, "c": 11.146, "beta": 132.57}, "sites": [["Sc", "4i", 0.0429, 0, 0.7261], ["Sc", "4i", 0.3024, 0, 0.9412], ["Sc", "4i", 0.3417, 0, 0.6634], ["Sc", "4i", 0.3592, 0, 0.4027], ["Zn", "2a", 0, 0, 0], ["C", "4i", 0.1486, 0, 0.4663], ["C", "4i", 0.3321, 0, 0.1732]], "relaxed_in": "r²SCAN", "starting_structure": "a calculated one from the Alexandria database"}, "ground_state": {"method": "r²SCAN", "program": "our DFT code", "energy_above_hull_meV_per_atom": 72, "magnetic_order": "ferromagnetic"}, "notes_on_the_results": {"notes": ["Part of Sc 3d lies far down, among the s bands, which pull its lower mark down to −6.4 eV, so that isn't given as a value.", "Within 1.5 eV of the Fermi level the density of states, per eV and atom and averaged over about 0.1 eV, is highest (0.88) at +0.35 eV. Within 1.5 eV of the Fermi level it is lowest (0.17) at −1.35 eV.", "The remaining notes are on the crystal's structure and ground state.", "DFT often gives a metal weak moments that the real one lacks, so this one's may not be real."]}, "run_times": {"this_property": ["Our DFT code, r²SCAN single point with density of states (13 atoms, 11×11×11 k-mesh, 20×20×20 k-mesh for the density of states, spin-polarised): 8.4 min on 16 vCPUs (AMD EPYC)."]}}